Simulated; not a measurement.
{"formula": "Sc3Ni2Zn4", "space_group": "C2/m", "property": "plasma frequency and Fermi velocity", "method": {"name": "r²SCAN", "program": "The DFT code and BoltzTraP2 26.3.1", "known_error": "In our tests on 28 metals, its plasma frequencies missed the measured ones by 13% in the median and were mostly too high, most of all in the magnets Fe and FeSn, at 1.7 and 2.6 times the measured."}, "notes": ["BoltzTraP2 interpolated the bands from 1079 irreducible k-points. The sums over the Fermi surface are at 300 K, without spin–orbit coupling. The plasma frequency is Drude's, unscreened. All electrons are taken to have one mean free path λ, which isn't calculated. Correlations that make electrons heavier are left out."], "values": {"plasma_frequency_eV": 3.51, "rms_fermi_velocity_1e5_m_per_s": 3.6, "resistivity_times_mean_free_path_1e-16_ohm_m2": 15.4, "lowest_plasma_frequency_eV": 2.29, "highest_plasma_frequency_eV": 4.38, "resistivity_times_mean_free_path_along_best_axis_1e-16_ohm_m2": 10.3, "resistivity_times_mean_free_path_along_worst_axis_1e-16_ohm_m2": 31.5}, "structure": {"cell": {"a": 9.879, "b": 4.198, "c": 7.897, "beta": 118.99}, "sites": [["Sc", "2a", 0, 0, 0], ["Sc", "4i", 0.3141, 0, 0.3688], ["Ni", "4i", 0.4168, 0, 0.7504], ["Zn", "4i", 0.018, 0, 0.356], ["Zn", "4i", 0.2891, 0, 0.9519]], "relaxed_in": "r²SCAN", "starting_structure": "a calculated one from the Alexandria database"}, "ground_state": {"method": "r²SCAN", "program": "dft", "energy_above_hull_meV_per_atom": 53, "magnetic_order": "none"}, "notes_on_the_results": {"notes": ["The plasma frequency is 4.38 eV along b, 3.54 at 9° from the normal to the bc plane and 2.29 at 9° from c, with a root mean square of 3.51. On their own k-mesh, these sums have 0.58 states per eV and atom at the Fermi level.", "The resistivity times λ is 10.3 × 10⁻¹⁶ Ω m² along b, 15.3 at 9° from the normal to the bc plane and 31.5 at 9° from c, with a harmonic mean of 15.4."]}, "run_times": {"this_property": ["r²SCAN single point with band energies, 5 runs (9 atoms, 375 k-points): from 12 s (bands at 148 k-points) to 23 s (bands at 1,079 k-points) on 16 vCPUs (AMD EPYC), summing to 84 s.", "BoltzTraP2, band interpolation and Boltzmann transport, 3 runs (9 atoms, 7 bands): from 4 s (148 irreducible k-points) to 7 s (1,079 irreducible k-points) on 4 vCPUs (AMD EPYC), summing to 15 s.", "Together these used 23 vCPU-minutes."]}}